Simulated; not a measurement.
{"formula": "TiH2S", "space_group": "R3m", "property": "band gap", "method": {"name": "HSE06, without phonons or spin–orbit coupling", "program": "dft", "known_error": "In our tests HSE06 closed several narrow gaps, of up to 0.3 eV, and an optical one of 0.75 eV. A zero can also be false where the real crystal has a lower symmetry."}, "notes": ["The calculation keeps the crystal's symmetry, so it could miss a gap that needs orbitals or charges to order, or atoms to pair."], "structure": {"cell": {"a": 3.209, "c": 12.525}, "sites": [["Ti", "3a", 0, 0, 0], ["H", "3a", 0, 0, 0.3042], ["H", "3a", 0, 0, 0.6056], ["S", "3a", 0, 0, 0.794]], "relaxed_in": "r²SCAN", "starting_structure": "a guess, made by putting other elements into a known structure and scaling its cell"}, "values": {"band_gap_eV": 0.0}, "ground_state": {"method": "r²SCAN", "program": "dft", "energy_above_hull_meV_per_atom": 61, "band_gap_eV": 0.0, "magnetic_order": "none"}, "notes_on_the_results": {"notes": ["The valence and conduction bands overlap, by at least 0.47 eV."]}, "run_times": {"this_property": ["HSE06 single point with band energies (4 atoms, 500 k-points, bands at 6 k-points): 13 s on 16 vCPUs (Intel Xeon).", "HSE06 single point (4 atoms, 500 k-points): 8 s on 16 vCPUs (Intel Xeon).", "Together these used 5.6 vCPU-minutes."]}}